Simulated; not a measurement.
{"formula": "C11H16O6", "space_group": "P2_1", "property": "spin–orbit splittings at the band edges", "method": {"name": "r²SCAN with spin–orbit coupling", "program": "dft", "known_error": "In our tests on 11 semiconductors with no atom heavier than tellurium, r²SCAN's split-off energies were typically 5% under the measured ones (in Carrier and Wei, arXiv:cond-mat/0403409), while its gaps are usually too narrow, and its spin splittings have had only one test against measurement (Sakano et al., arXiv:1205.3005)."}, "notes": ["The bands, and so the gap, were made self-consistent with spin–orbit coupling, with no atom moved.", "Coordinates of k are in the reciprocal axes of the conventional cell.", "The remaining notes are on the crystal's structure and ground state.", "In a crystal of molecules, the gap in r²SCAN+rVV10 was typically 35 to 45% narrower than by G₀W₀ in our tests."], "structure": {"cell": {"a": 7.693, "b": 8.361, "c": 9.248, "beta": 96.57}, "sites": [["C", "2a", 0.0682, 0, 0.3217], ["C", "2a", 0.0919, 0.5863, 0.636], ["C", "2a", 0.1505, 0.7145, 0.7484], ["C", "2a", 0.1581, 0.6979, 0.0056], ["C", "2a", 0.216, 0.5976, 0.1356], ["C", "2a", 0.2445, 0.4721, 0.6149], ["C", "2a", 0.2827, 0.0507, 0.8378], ["C", "2a", 0.3018, 0.8118, 0.7027], ["C", "2a", 0.3522, 0.144, 0.9697], ["C", "2a", 0.4152, 0.5586, 0.6139], ["C", "2a", 0.4443, 0.7092, 0.6572], ["H", "2a", 0.0238, 0.5976, 0.425], ["H", "2a", 0.0396, 0.9389, 0.2176], ["H", "2a", 0.0407, 0.7927, 0.7644], ["H", "2a", 0.1132, 0.9107, 0.4032], ["H", "2a", 0.1108, 0.5131, 0.1489], ["H", "2a", 0.1731, 0.0865, 0.3133], ["H", "2a", 0.1238, 0.3045, 0.4933], ["H", "2a", 0.2515, 0.8912, 0.6139], ["H", "2a", 0.2558, 0.3851, 0.7045], ["H", "2a", 0.2423, 0.198, 0.0163], ["H", "2a", 0.2351, 0.6718, 0.2328], ["H", "2a", 0.3329, 0.5289, 0.1214], ["H", "2a", 0.4333, 0.2418, 0.9364], ["H", "2a", 0.4311, 0.0716, 0.0498], ["H", "2a", 0.4297, 0.266, 0.3488], ["H", "2a", 0.5195, 0.4892, 0.5743], ["O", "2a", 0.0494, 0.6738, 0.5039], ["O", "2a", 0.0742, 0.8205, 0.006], ["O", "2a", 0.1622, 0.0943, 0.7507], ["O", "2a", 0.2079, 0.3901, 0.4799], ["O", "2a", 0.2067, 0.6328, 0.8826], ["O", "2a", 0.3704, 0.9128, 0.824]], "relaxed_in": "r²SCAN+rVV10", "starting_structure": "a measured one from the Crystallography Open Database"}, "values": {"r²SCAN_gap_without_the_coupling_eV": 4.69, "r²SCAN_gap_with_the_coupling_eV": 4.69, "valence_top_at": "zone-boundary point k = (0, 0, 0.5)", "conduction_bottom_at": "zone-boundary point k = (0.5, 0, −0.5)", "valence_spin_splitting_meV": 0, "valence_spin_splitting_coefficient_α_eV_Å": "under 0.05", "conduction_spin_splitting_meV": 0, "conduction_spin_splitting_coefficient_α_eV_Å": "under 0.05"}, "ground_state": {"method": "r²SCAN+rVV10", "program": "dft", "energy_above_hull_meV_per_atom": 193, "magnetic_order": "none"}, "notes_on_the_results": {"notes": ["Without the coupling, neither edge is a threefold level that lies clear of the other bands, so no split-off energy is given.", "Spins at the valence edge: the band's two branches lie within 1 meV of each other. Near the zone-boundary point k = (0, 0, 0.5) they have no splitting that is linear in k, or one with a coefficient under 0.05 eV Å.", "Spins at the conduction edge: the band's two branches lie within 1 meV of each other. Near the zone-boundary point k = (0.5, 0, −0.5) they have no splitting that is linear in k, or one with a coefficient under 0.05 eV Å.", "The remaining notes are on the crystal's structure and ground state.", "Its volume ends 7% smaller than in the measured structure from which it began. The calculation leaves out thermal and zero-point expansion."]}, "run_times": {"this_property": ["r²SCAN single point, 2 runs (66 atoms): 15 s (3×3×3 k-mesh) and 38 s (72 k-points) on 16 vCPUs.", "r²SCAN single point with band energies, 3 runs (66 atoms, 3×3×3 k-mesh): from 11 s (bands at 10 k-points) to 65 s (bands at 70 k-points) on 16 vCPUs, summing to 1.8 min.", "r²SCAN+SOC single point with band energies (66 atoms, 3×3×3 k-mesh, with a search for the band edges over many further k-points): 2.9 min on 16 vCPUs (AMD EPYC).", "Together these used 89 vCPU-minutes."]}}